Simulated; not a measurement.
{"formula": "CsPuSe2", "space_group": "R-3m", "property": "band gap", "method": {"name": "HSE06, without phonons or spin–orbit coupling", "program": "dft", "known_error": "We have no test on such magnets, and in our tests on four magnetic dioxides of actinides HSE06 missed the measured gap by 0.3 eV on average."}, "notes": ["The least direct gap is taken within one spin.", "HSE06 with spin–orbit coupling isn't set up here for magnets.", "Spin–orbit coupling, which is left out, splits a partly filled f shell, and may change this gap markedly.", "Coordinates of k are in the reciprocal axes of the conventional cell.", "The remaining notes are on the crystal's structure and ground state.", "A partly filled 5f shell has several states in r²SCAN, and a calculation can end in one that is up to 0.1 eV per atom above the lowest, with another gap and another ranking of the magnetic orders.", "r²SCAN puts the filled 5f levels of plutonium too high and the empty ones too low, so the real gap may be much wider than r²SCAN's.", "r²SCAN+rVV10 can choose the wrong magnetic order, or give one to a crystal that really has none."], "caution": "The crystal's structure or ground state is in some doubt; see the notes after the results.", "values": {"band_gap_eV": 1.56, "gap_type": "indirect", "valence_top_at": "Γ", "conduction_bottom_at": "zone-boundary point k = (0, 0.5, 1)", "least_direct_gap_eV": 2.27, "least_direct_gap_at": "zone-boundary point k = (0, 0.5, 1)", "band_gap_with_spin_orbit_eV": null}, "structure": {"cell": {"a": 4.341, "c": 24.81}, "sites": [["Cs", "3a", 0, 0, 0], ["Pu", "3b", 0, 0, 0.5], ["Se", "6c", 0, 0, 0.2293]], "relaxed_in": "r²SCAN+rVV10", "starting_structure": "a calculated one from the Alexandria database"}, "ground_state": {"method": "r²SCAN+rVV10", "program": "dft", "energy_above_hull_meV_per_atom": 0, "band_gap_eV": 0.33, "band_gap_with_spin_orbit_eV": 0.36, "magnetic_order": "ferromagnetic", "kind_of_order_is_decided_in_this_method": false}, "notes_on_the_results": {"notes": ["Both edges belong to the majority spin.", "The remaining notes are on the crystal's structure and ground state.", "The ground state's moments on plutonium are the spins alone, without the orbital moments that spin–orbit coupling brings. The real moments on plutonium, and their order, may be quite different, or they may vanish.", "The magnetic order is undecided, since the lowest states are too close to rank with confidence.", "A distortion to a lower symmetry strains the crystal by up to 0.9%, which is averaged out in the structure that is given."]}, "run_times": {"this_property": ["HSE06 single point with band energies, 2 runs (4 atoms, 64 k-points, bands at 6 k-points, spin-polarised): 2.4 to 15 min each on 16 vCPUs (Intel Xeon).", "PBEsol+U single point, 2 runs (4 atoms, 24 k-points, spin-polarised): 3 to 5 s each on 4 vCPUs (AMD EPYC).", "PBEsol+U search for the lowest filling of the orbitals (4 atoms, 24 k-points, spin-polarised, light settings): 22 s on 4 vCPUs (AMD EPYC).", "Together these used 4.6 vCPU-hours."]}}